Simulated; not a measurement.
{"formula": "BiCu6O8", "space_group": "Fm-3m", "property": "magnetic ground state among collinear orders", "method": {"name": "r²SCAN+U (U = 3 eV on Cu)", "program": "dft", "known_error": "It can choose the wrong order, or give one to a crystal that really has none, and on three antiferromagnets of divalent Cu in our tests, r²SCAN with a U made the strongest coupling 1.3 to 1.9 times the measured one. Its competing phases and elements may have used one too. Put on one zero, their energies agreed within 0.13 meV per atom in nine of ten, but about one magnetic run in fifty ended in another state."}, "notes": ["The moments are spins alone, and a site's is that within a sphere whose radius is about 0.4 of its atom's shortest bond.", "The values with spin–orbit coupling rest on a further run, with no atom moved and the spins started along c. All the others leave it out."], "caution": "Some of these results are doubtful; see the notes after them.", "structure": {"cell": {"a": 9.328}, "sites": [["Bi", "4a", 0, 0, 0], ["Cu", "24d", 0, 0.25, 0.25], ["O", "32f", 0.144, 0.144, 0.144]], "relaxed_in": "r²SCAN+U (U = 3 eV on Cu)", "starting_structure": "a calculated one, made by putting other elements into a structure from the Materials Project or the Crystallography Open Database and relaxing it with the learned potential PET-OMat"}, "values": {"magnetic_order": "antiferromagnetic", "kind_of_order_is_decided_in_this_method": true, "net_moment_μB_per_formula_unit": 0.0, "site_moments_μB": {"Bi": [0.12, -0.12], "Cu": [0.64, -0.64, 0.62, -0.62], "O": [0.15, -0.15]}, "with_spin_orbit": {"sizes_of_spin_moments_μB": {"Cu": 0.62, "O": 0.15}}, "without_it_on_the_same_k_points": {"sizes_of_spin_moments_μB": {"Cu": 0.62, "O": 0.15}}, "list_of_orders": [{"order": "the ground state's order (spins opposed in 2/3 of the Cu–Cu pairs at 3.30 Å, 1/3 at 4.67 Å and 1/3 at 5.72 Å)", "energy_meV_per_magnetic_atom": -34}, {"order": "spins opposed in half of the Cu–Cu pairs at 3.30 Å, 2/3 at 4.67 Å and half at 5.72 Å", "energy_meV_per_magnetic_atom": -30}, {"order": "spins opposed in 2/3 of the Cu–Cu pairs at 3.30 Å, 4/9 at 4.67 Å and 1/3 at 5.72 Å", "energy_meV_per_magnetic_atom": -30}, {"order": "spins opposed in half of the Cu–Cu pairs at 3.30 Å, all at 4.67 Å and half at 5.72 Å", "energy_meV_per_magnetic_atom": -29}, {"order": "parallel spins", "energy_meV_per_magnetic_atom": 0}]}, "ground_state": {"method": "r²SCAN+U", "program": "dft", "energy_above_hull_meV_per_atom": 64}, "notes_on_the_results": {"notes": ["By their coarse meshes of k-points, the list's energies can be several meV off.", "Spins are opposed in 2/3 of the Cu–Cu pairs at 3.30 Å and in 1/3 at 4.66 Å.", "This is the lowest state found from 11 collinear starts. The list's distances and energies, per Cu, are from rougher runs with fewer k-points, on the structure relaxed from parallel spins. With the two compared states relaxed and with the full k-points, this state lies 36 meV per Cu below parallel spins. The list leaves out further states, from −28 up.", "In its magnetic order, a distortion strains the crystal by up to 0.3% and shifts atoms by up to 0.02 Å, which is averaged out in the structure that is given.", "The electrons with a U may settle in several states, and this is the lowest that a search found in this cell.", "The crystal comes out as a metal with its U, which suits insulators: a U favours moments, and an order of charges or orbitals that would open a gap can be missed."]}}